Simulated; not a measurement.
{"material": "amorphous HfSiO₄", "defect": "interstitial Cl", "method": "These results are calculated by density functional theory, in the hybrid HSE06 unless a key names another functional. The film is modelled by 6 periodic cells, with no surface, which were chosen from 8 for a low energy, a wide gap and few dangling bonds. First the learned potential PET-MAD-S 1.6 quenched them from the melt at about 70 K/ps, with springs to keep hot anions from pairing. r²SCAN then aged each by keeping whichever of over 100 local disturbances lowered it, and r²SCAN+rVV10 relaxed it to zero stress. Plain r²SCAN then relaxed its atoms once more. Each site is a random hollow of a cell. The film only relaxes about the defect, and isn't melted or annealed with it, so an impurity that was there during growth may be bonded otherwise. The search can move the defect by a bond or more, and to another place at each charge. Our plane-wave PAW DFT code relaxed each charge at fixed volume and spin, first in r²SCAN (500 eV) from distorted starts and from the neighbouring charges' structures, and then in HSE06 (450 eV) from the best of those, at Γ. Spin–orbit coupling and zero-point motion are left out. Charged cells have Kumagai and Oba's correction, and vertical levels that of Gake et al., both in our own code, with the film's dielectric constants from perturbation theory in r²SCAN, at Γ in one to three of its cells.", "known_error": "In our tests, mostly on vacancies, H and main-group guests in oxides and nitrides, a site's thermodynamic level in HSE06 moved by 0.05 eV in VASP at the same structures (root mean square), by 0.2 in a cell four times as large, and by 0.2 with 60% more starts, which moved a mean of six sites by 0.1. Most hardly moved, and a few by 1 eV or more. Those starts moved HSE06's vertical levels by 0.4 eV, and formation energies in both HSE06 and r²SCAN by 0.2, apart from two sites in Si₃N₄. Where we compared them, HSE06's gaps of such cells lay from about 1.5 eV under measured ones (SiO₂ and AlN) to about 1 over (Nb₂O₅), so whether a level near an edge is in a real film's gap isn't settled.", "check_against_measurements": "In HSE06, eleven vertical levels in amorphous oxides were 0.9 eV from measured absorption, photoemission and detrapping energies (root mean square), which misses our bar of 0.6, though an absorption also has the attraction that these leave out. The error in a change was 1.2 eV, against 2.1 for predicting none. HSE06's thermodynamic levels in two silicate glasses failed against redox potentials in melts: under 80% of pairs were in order, and changes were worse than predicting none. A melt compensates each charge and these cells don't, and the errors follow the defect's charge, by about 1 eV for each unit.", "definitions": "A level is the Fermi level at which two relaxed charges are equal in energy, whatever barrier lies between them. A vertical level keeps the atoms of its first charge, and has no attraction between electron and hole. Each method's edges are its own highest filled and lowest empty levels of the same cell with nothing added. They can be tail states, and they and the film's own traps can lie on the miscoordinated atoms that a fast quench leaves. U is the level at which a charge gains an electron less that at which it loses one. It is given only at sites where every carrier is on or beside the defect, so its mean needn't be the difference of the mean levels. A carrier counts as spread if under about half of it lies in a sphere of 15 atoms' volume. So small a cell can't hold a shallow, hydrogen-like state. A state with no unpaired electron is spin-restricted. Each method has its own state of each charge, which is the lowest that it found, except that one with a spread carrier has to be 0.7 eV lower to count, and one with a carrier trapped elsewhere 0.5 eV. Charges that weren't tried can be lower, as the film itself can trap further carriers. A bond is any contact within 0.45 Å of the covalent radii's sum that no third atom bridges at over 80°. Formation energies have the Fermi level at the method's own valence edge, and exchange atoms with Cl₂ molecules. They leave out what the glass itself gained, where undoing the defect shows a gain. An atom's spin or share is that in its Voronoi cell.", "charges_tried": ["+1", "0", "−1"], "site": "6 of 6", "place_angstrom": [4.22, 10.85, 1.02], "the_host_cells_atoms_by_number_of_bonds_in_r2scan": {"Hf": {"5": 3, "6": 12, "7": 3}, "O": {"2": 36, "3": 36}, "Si": {"4": 18}}, "structure_before_relaxing_made_from_the_r2scan_host": {"lattice_angstrom": [[11.503, -0.005, 0.246], [-0.005, 11.708, -0.087], [0.246, -0.087, 11.244]], "positions_angstrom": {"Hf1": [4.73, 9.12, 5.4], "Hf2": [11.22, 11.03, 1.56], "Hf3": [3.26, 10.63, 8.06], "Hf4": [6.1, 2.56, 10.02], "Hf5": [11.15, 4.14, 5.41], "Hf6": [0.31, 0.24, 9.45], "Hf7": [7.0, 9.18, 3.42], "Hf8": [7.96, 3.81, 1.02], "Hf9": [5.01, 0.48, 4.88], "Hf10": [8.44, 10.36, 5.98], "Hf11": [10.75, 2.57, 1.66], "Hf12": [3.76, 6.9, 3.51], "Hf13": [0.2, 5.58, 2.58], "Hf14": [6.19, 4.19, 4.73], "Hf15": [1.15, 3.53, 7.86], "Hf16": [9.31, 4.44, 9.1], "Hf17": [8.78, 1.14, 3.91], "Hf18": [2.84, 3.65, 4.81], "O19": [5.08, 11.12, 8.54], "O20": [7.39, 2.62, 5.31], "O21": [8.07, 10.08, 10.47], "O22": [9.92, 3.2, 11.4], "O23": [4.56, 1.51, 2.3], "O24": [4.51, 2.45, 4.93], "O25": [8.38, 10.76, 4.04], "O26": [1.13, 10.72, 4.95], "O27": [1.14, 11.14, 7.56], "O28": [5.47, 7.88, 3.83], "O29": [8.85, 7.53, 6.06], "O30": [4.18, 7.17, 1.52], "O31": [2.45, 2.82, 10.64], "O32": [10.13, 10.99, 9.15], "O33": [10.37, 10.15, 6.42], "O34": [10.85, 6.95, 7.58], "O35": [1.98, 6.53, 2.33], "O36": [0.61, 4.25, 0.92], "O37": [5.68, 4.45, 6.58], "O38": [0.27, 2.0, 8.65], "O39": [9.81, 2.66, 5.28], "O40": [4.0, 8.75, 7.37], "O41": [4.64, 1.43, 10.72], "O42": [2.02, 6.72, 7.61], "O43": [6.63, 2.12, 0.71], "O44": [2.31, 2.56, 3.18], "O45": [0.53, 8.11, 9.31], "O46": [8.84, 2.58, 2.45], "O47": [6.76, 9.24, 5.72], "O48": [8.51, 5.93, 8.13], "O49": [2.34, 0.88, 1.07], "O50": [6.34, 3.58, 2.67], "O51": [1.36, 5.11, 4.4], "O52": [9.48, 10.23, 1.32], "O53": [10.56, 0.79, 2.93], "O54": [6.78, 1.02, 3.3], "O55": [6.97, 9.44, 1.51], "O56": [10.72, 6.71, 1.57], "O57": [3.85, 10.98, 6.02], "O58": [3.78, 7.14, 5.62], "O59": [7.65, 5.52, 4.67], "O60": [10.01, 5.72, 10.44], "O61": [7.64, 3.94, 10.27], "O62": [2.98, 5.41, 11.24], "O63": [4.44, 6.16, 8.07], "O64": [8.8, 0.68, 6.1], "O65": [1.87, 8.01, 0.22], "O66": [6.29, 0.24, 6.39], "O67": [1.07, 8.8, 6.71], "O68": [2.98, 0.01, 3.55], "O69": [2.47, 0.39, 9.62], "O70": [3.12, 4.03, 7.05], "O71": [11.27, 0.98, 0.4], "O72": [0.74, 10.19, 10.8], "O73": [3.01, 9.03, 3.99], "O74": [6.84, 1.36, 8.74], "O75": [4.89, 3.74, 9.03], "O76": [7.73, 10.74, 7.99], "O77": [4.26, 5.01, 4.05], "O78": [1.16, 2.95, 5.82], "O79": [8.34, 5.67, 1.42], "O80": [8.46, 7.83, 3.58], "O81": [10.28, 5.95, 4.47], "O82": [1.17, 4.69, 9.47], "O83": [10.96, 4.36, 7.49], "O84": [5.42, 10.47, 3.91], "O85": [8.8, 7.98, 0.19], "O86": [8.98, 8.61, 8.41], "O87": [11.08, 3.72, 3.33], "O88": [8.7, 2.96, 7.78], "O89": [1.09, 10.15, 2.43], "O90": [2.82, 9.36, 9.46], "Si91": [2.98, 1.28, 2.51], "Si92": [8.6, 2.3, 6.36], "Si93": [3.53, 7.18, 7.22], "Si94": [1.56, 8.88, 10.3], "Si95": [0.46, 10.25, 6.33], "Si96": [6.07, 2.03, 2.23], "Si97": [6.41, 0.03, 7.99], "Si98": [2.75, 6.85, 0.89], "Si99": [9.26, 7.24, 7.6], "Si100": [3.07, 1.34, 10.81], "Si101": [0.71, 7.64, 7.78], "Si102": [1.84, 4.31, 10.87], "Si103": [9.43, 6.55, 0.59], "Si104": [4.55, 4.57, 7.71], "Si105": [8.79, 6.67, 4.64], "Si106": [8.82, 10.08, 9.07], "Si107": [8.27, 9.43, 0.6], "Si108": [2.06, 10.32, 3.7], "Cl109": [4.22, 10.85, 1.02]}}, "gap_in_hse06_ev": 5.85, "gap_in_r2scan_ev": 4.68, "levels": [{"charges": "+1/0", "above_valence_edge_in_hse06_ev": 1.84, "below_conduction_edge_in_hse06_ev": 4.01, "above_valence_edge_in_r2scan_ev": 0.76}, {"charges": "0/−1", "above_valence_edge_in_hse06_ev": 1.29, "below_conduction_edge_in_hse06_ev": 4.57, "above_valence_edge_in_r2scan_ev": 0.58}, {"charges": "+1/−1", "above_valence_edge_in_hse06_ev": 1.56, "below_conduction_edge_in_hse06_ev": 4.29, "above_valence_edge_in_r2scan_ev": 0.67}], "vertical_levels": [{"from_charge": "+1", "to_charge": "0", "above_valence_edge_in_hse06_ev": 5.48, "below_conduction_edge_in_hse06_ev": 0.37}, {"from_charge": "0", "to_charge": "−1", "above_valence_edge_in_hse06_ev": 3.2, "below_conduction_edge_in_hse06_ev": 2.66}], "u_by_charge_in_hse06_ev": {"0": -0.55}, "states_in_hse06": [{"charge": "+1", "unpaired_electrons": 0, "carriers": "on or beside the defect", "lowest_of_the_charges_tried_at_fermi_levels": "below 1.56 eV", "formation_energy_in_hse06_ev": -1.04, "formation_energy_in_r2scan_ev": -0.38, "correction_included_in_hse06_ev": 0.34, "bonds_of_the_added_Cl": "O at 1.67 Å", "new_bonds_between_anions": ["O30–Cl109 at 1.67 Å"], "unpaired_electrons_tried_in_either_method": [0, 2], "starts": {"HSE06": 2, "r²SCAN": 26}, "largest_force_ev_per_angstrom": 0.011, "relaxed_positions_of_atoms_that_moved_over_0.15_angstrom": {"Hf12": [3.69, 6.87, 3.67], "O30": [4.16, 7.2, 1.31], "Si98": [2.62, 6.83, 0.77], "Cl109": [5.48, 6.93, 0.31]}}, {"charge": "0", "unpaired_electrons": 1, "carriers": "on or beside the defect", "formation_energy_in_hse06_ev": 0.79, "formation_energy_in_r2scan_ev": 0.38, "bonds_of_the_added_Cl": "Hf at 2.67, Hf at 2.75 Å", "atoms_with_most_spin": [{"atom": "Cl109", "spin": 0.48}, {"atom": "O61", "spin": 0.46, "from_the_added_atom_angstrom": 2.3, "bonds": "Hf at 2.14, Hf at 2.15, Hf at 2.15 Å"}], "unpaired_electrons_tried_in_either_method": [1], "starts": {"HSE06": 2, "r²SCAN": 27}, "largest_force_ev_per_angstrom": 0.032, "relaxed_positions_of_atoms_that_moved_over_0.15_angstrom": {"Hf16": [9.49, 4.42, 9.08], "O56": [10.85, 6.84, 1.52], "O75": [4.77, 3.63, 8.91], "O79": [8.61, 5.59, 1.53], "Cl109": [5.81, 5.16, 0.04]}}, {"charge": "−1", "unpaired_electrons": 0, "lowest_of_the_charges_tried_at_fermi_levels": "above 1.56 eV", "formation_energy_in_hse06_ev": 2.08, "formation_energy_in_r2scan_ev": 0.96, "correction_included_in_hse06_ev": 0.05, "bonds_of_the_added_Cl": "Hf at 2.57, Hf at 2.65 Å", "unpaired_electrons_tried_in_either_method": [0], "starts": {"HSE06": 1, "r²SCAN": 16}, "largest_force_ev_per_angstrom": 0.021, "relaxed_positions_of_atoms_that_moved_over_0.15_angstrom": {"Hf4": [5.98, 2.69, 10.09], "Hf16": [9.39, 4.34, 9.21], "O23": [4.61, 1.36, 2.36], "O29": [8.82, 7.35, 6.12], "O31": [2.49, 2.84, 10.8], "O48": [8.52, 5.86, 8.27], "O50": [6.38, 3.41, 2.77], "O61": [7.74, 3.8, 10.16], "O62": [2.84, 5.54, 11.2], "O74": [6.75, 1.49, 8.73], "O75": [4.74, 3.64, 8.9], "O88": [8.85, 2.94, 7.76], "Cl109": [5.37, 4.73, 0.49]}}]}